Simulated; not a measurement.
{"formula": "Y6C2Se2S", "space_group": "C2/m", "property": "electric field gradients and quadrupole couplings", "method": {"name": "r²SCAN", "program": "dft", "known_error": "In our tests on 74 crystals, 83 quadrupole couplings of various elements lay typically 10% from the measured ones, and within 25% four times in five, though small ones can be far off."}, "notes": ["The gradients are for atoms at rest. Vzz is the tensor's principal value of largest size. A coupling is the size of eQVzz/h, for the isotope's tabulated quadrupole moment Q (Stone, IAEA, INDC(NDS)-0833, 2021). A site's number counts its element's sites in the structure's order."], "caution": "Some of these results are doubtful; see the notes after them.", "structure": {"cell": {"a": 6.569, "b": 11.417, "c": 6.799, "beta": 107.6}, "sites": [["Y", "4i", 0.2958, 0, 0.7847], ["Y", "8j", 0.2467, 0.1785, 0.2132], ["C", "4g", 0, 0.3307, 0], ["Se", "4h", 0, 0.1585, 0.5], ["S", "2a", 0, 0, 0]], "relaxed_in": "r²SCAN", "starting_structure": "a calculated one from the Alexandria database"}, "values": {"sites": {"Y1": {"Vzz_1e21_V_per_m2": 7.04, "asymmetry": 0.33}, "Y2": {"Vzz_1e21_V_per_m2": -4.67, "asymmetry": 0.54}, "C": {"Vzz_1e21_V_per_m2": -0.13, "asymmetry": 0.17}, "Se": {"Vzz_1e21_V_per_m2": -1.03, "asymmetry": 0.47}, "S": {"Vzz_1e21_V_per_m2": 0.69, "asymmetry": 0.99, "isotope": "33S", "quadrupole_coupling_size_MHz": 1.15, "highest_NQR_line_MHz": 0.662}}}, "ground_state": {"method": "r²SCAN", "program": "dft", "energy_above_hull_meV_per_atom": 12, "magnetic_order": "none"}, "notes_on_the_results": {"notes": ["By Löwdin's projections, S's p orbital along the axis of Vzz holds 1.56 electrons, and the two across it 1.57 each on average. These counts move charge from anions to cations, so they compare only between sites with like neighbours, and to about 0.03 electron. In our tests an imbalance of under 0.2 electron followed the gradient poorly.", "At Y1, Y2, C and Se, a coarser mesh of k-points may change the gradient by up to a quarter, or by 0.04 × 10²¹ V/m² where it is small.", "Where the asymmetry is near 1, Vzz's sign and axis say little."]}, "run_times": {"this_property": ["r²SCAN single point with electric field gradients, 2 runs (11 atoms): 13 s (448 k-points) and 20 s (900 k-points) on 16 vCPUs (AMD EPYC).", "r²SCAN single point (11 atoms, 448 k-points): 15 s on 16 vCPUs (AMD EPYC).", "Together these used 13 vCPU-minutes."]}}